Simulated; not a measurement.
{"formula": "NiMoO4", "space_group": "Cmcm", "property": "quasiparticle band gap", "method": {"name": "G₀W₀ from r²SCAN, without phonons or spin–orbit coupling, but for the values that name the coupling", "program": "VASP 6.6.1", "known_error": "In our tests on 16 magnetic insulators of 3d metals, G₀W₀ from r²SCAN missed the measured gap, mostly an optical one, by 0.35 eV on average and by 1.1 at worst, and was usually too narrow."}, "notes": ["The d orbitals of Ni are filled as in the ground state, but neither r²SCAN nor G₀W₀ has a U.", "Excitations within a partly filled d shell can absorb light far below this gap.", "VASP gives the quasiparticle levels, in the ground state's magnetic order, and our own scripts extrapolate them in k-points and basis and interpolate them between k-points.", "Coordinates of k are in the reciprocal axes of the conventional cell.", "The remaining notes are on the crystal's structure and ground state.", "r²SCAN+U can choose the wrong magnetic order, or give one to a crystal that really has none."], "caution": "Some of these results are doubtful; see the notes after them.", "structure": {"cell": {"a": 5.697, "b": 8.578, "c": 6.228}, "sites": [["Ni", "4a", 0, 0, 0], ["Mo", "4c", 0, 0.3547, 0.25], ["O", "8f", 0, 0.2356, 0.0249], ["O", "8g", 0.2414, 0.9777, 0.25]], "relaxed_in": "r²SCAN+U (U = 2.4 eV on Ni and 2.7 eV on Mo)", "starting_structure": "a calculated one from the Open Quantum Materials Database"}, "values": {"band_gap_eV": 4.11, "gap_type": "indirect, but nearly direct", "valence_top_at": "zone-boundary point k = (0.5, 0.5, 0.5)", "conduction_bottom_at": "zone-boundary point k = (0, 1, 0.5)", "least_direct_gap_eV": 4.13, "least_direct_gap_at": "near k = (0.56, 0, 0)", "numerical_error_eV": 0.23, "band_gap_with_spin_orbit_eV": 4.1, "band_gap_in_r²SCAN_eV": 2.67, "quasiparticle_weight_at_valence_top": 0.67, "quasiparticle_weight_at_conduction_bottom": 0.69}, "measured": ["Measured on NiMoO4 (C2/m): band gap 2.0 eV.", "Measured on NiMoO4 (C2/m): optical gap 2.81 eV (powder, UV-Vis diffuse reflectance).", "Measured on NiMoO4 (C2/m): smallest direct gap 2.99 eV (single crystal, 295 K, optical absorption)."], "ground_state": {"method": "r²SCAN+U", "program": "our DFT code", "energy_above_hull_meV_per_atom": 11, "band_gap_eV": 3.63, "magnetic_order": "antiferromagnetic"}, "notes_on_the_results": {"notes": ["Other k-points, in another valley or along a flat band, lie so near an edge in energy that whether the gap is direct is too close to tell.", "By their charge within the atoms' spheres, the states at the top are 74% Ni d and 18% O p, and those at the bottom 55% Ni d, 21% Mo d and 13% O p. In these runs r²SCAN's own gap is 2.67 eV, and these two states lie 2.83 eV apart in it. The electrons' permittivity ε∞, in the RPA on r²SCAN's orbitals, is 4.2 on the finest mesh. The quasiparticles' weights Z are 0.67 at the top and 0.69 at the bottom.", "Convergence: meshes of 4 and 16 k-points, with the screening and the empty bands cut off at 100 eV, put the two edge states 4.72 eV apart. Extrapolating the mesh changes that by 0.00 eV, and extrapolating the basis by −0.61 eV. These steps are numerical, and only their sum is G₀W₀'s gap. The basis's effect was found on a coarse mesh, with cutoffs of up to 360 eV, and carried to these states by a fit on their orbitals. The gap's numerical error is about ±0.23 eV, mostly from the basis.", "With spin–orbit coupling and the spins along c, the gap is 4.10 eV. The shifts are those of like states in self-consistent r²SCAN+U, at the edges' k-points and others near them in energy. That run has a U of 4 eV, starts from the collinear filling of the d orbitals, and tries no other.", "The remaining notes are on the crystal's structure and ground state.", "The crystal lies 11 meV per atom above another structure of this formula, one from the Materials Project in space group P2/c."]}, "run_times": {"this_property": ["Our DFT code, r²SCAN+U single point with band energies (12 atoms, 294 k-points, bands at 3 k-points, spin-polarised): 12 s on 16 vCPUs (AMD EPYC)."]}}